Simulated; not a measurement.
{"formula": "LaV2Ir2", "space_group": "I4/mmm", "property": "orbital make-up of the electronic states", "method": {"name": "r²SCAN, with Löwdin's projections of the states", "program": "our DFT code", "known_error": "In our tests on 61 crystals, our DFT code and VASP agreed within 0.05 eV on a centre and 1 point on a share nine times in ten, but another choice of orbitals often changes a share by 10 to 60% of itself, and typically moves a centre by 0.1 eV, or by 0.3 for an early metal's d and 0.7 for a metal's p."}, "notes": ["Our DFT code projects the states on free atoms' orbitals, made orthogonal by Löwdin's method, and our own script averages over energy, so counts and shares are approximate.", "A shell's centre is the mean energy of the middle 80% of its filled states, over all its element's atoms, and its marks are the means around their 10% and 90% points. Its count includes its share of the bonds, so a formally empty shell has one too.", "Energies are from the Fermi level, and states are counted down to −12 eV, or −17 for La 5d and V 3d. A shell may have gaps between its marks, so its centre is a mean and needn't be a level. Weight in a distant band can pull a mark far out, and the centre too.", "Densities of states are of both spins, and are converged to about 5%, except beside narrow peaks and in dips. Those at the Fermi level are averaged over about 0.1 eV, so beside a steep edge they take in its tail.", "The rest of the states lies in shells that aren't named, such as most elements' outer s, or in no orbital, as between the atoms. Most metals' empty p shells aren't projected on, so their neighbours' counts and shares take in part of that weight.", "The d shell of La is wide enough to take in part of the neighbours' states, so its weight in the filled states and at the Fermi level can be too high.", "The f shell of La is empty in the free atom, so its count is mixed in from other states, and its weight in the filled states and at the Fermi level depends much on the projection.", "These states are calculated without spin–orbit coupling, which would split Ir 5d."], "caution": "The crystal's structure or ground state is in some doubt; see the notes after the results.", "values": {"filled_shells": {"La 5d": {"electrons_per_atom": 2.3, "centre_eV": -2.55, "lower_mark_eV": -5.1, "upper_mark_eV": -0.4}, "La 4f": {"electrons_per_atom": 0.2, "centre_eV": -2.19, "lower_mark_eV": -4.3, "upper_mark_eV": -0.3}, "V 3d": {"electrons_per_atom": 3.8, "centre_eV": -2.38, "lower_mark_eV": -4.4, "upper_mark_eV": -0.4}, "Ir 5d": {"electrons_per_atom": 7.9, "centre_eV": -3.63, "lower_mark_eV": -4.6, "upper_mark_eV": -2.1}}, "states_at_the_fermi_level_per_eV_per_atom": 0.6, "mean_states_per_eV_per_atom_in_ranges_from_the_fermi_level": {"−1.5 to 0 eV": 0.79, "−0.3 to 0 eV": 0.7, "0 to 0.3 eV": 0.63, "0 to 1.5 eV": 1.35}, "shares_at_the_fermi_level_percent": {"V 3d": 50, "La 5d": 19, "Ir 5d": 12, "La 4f": 2, "the rest": 16}, "states_at_the_fermi_level_per_eV_per_atom_of_its_element": {"La 5d": 0.59, "La 4f": 0.06, "V 3d": 0.76, "Ir 5d": 0.18}}, "structure": {"cell": {"a": 4.262, "c": 10.434}, "sites": [["La", "2a", 0, 0, 0], ["V", "4d", 0, 0.5, 0.25], ["Ir", "4e", 0, 0, 0.3688]], "relaxed_in": "r²SCAN", "starting_structure": "a calculated one from the Alexandria database"}, "ground_state": {"method": "r²SCAN", "program": "our DFT code", "energy_above_hull_meV_per_atom": 67, "magnetic_order": "antiferromagnetic"}, "notes_on_the_results": {"notes": ["Within 1.5 eV of the Fermi level the density of states, per eV and atom and averaged over about 0.1 eV, is highest (2.30) at +1.05 eV. Within 1.5 eV of the Fermi level it is lowest (0.60) at +0.05 eV.", "The remaining notes are on the crystal's structure and ground state.", "Only some starts reach its moments, and DFT often gives such a metal moments that the real one lacks, so this one's may not be real."]}, "run_times": {"this_property": ["Our DFT code, r²SCAN single point with density of states (10 atoms, 256 k-points, 1,792-point k-mesh for the density of states, spin-polarised): 30 s on 16 vCPUs (Intel Xeon)."]}}